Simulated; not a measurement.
{"formula": "EuGeRuO6", "space_group": "P312", "property": "relaxed structure and formation energy", "method": {"name": "r²SCAN", "program": "dft", "known_error": "On oxides and halides in our tests, it missed measured formation enthalpies by 0.07 eV per atom and volumes by 1% on average. Its competing phases and elements may have used any of our builds. Put on one zero, their energies agreed within 0.13 meV per atom in nine of ten, but about one magnetic run in fifty ended in another state."}, "notes": ["A learned potential took the relaxation's first steps, and DFT finished it. No distortion of lower symmetry was looked for, except any that an order of spins or orbitals brings, so the crystal may be unstable against one.", "The hull is built from a list of measured and predicted phases of these elements, in the same method. Most of those were relaxed by a learned potential and then loosely by DFT, which in a few left the potential's cell as it was.", "In our tests the cohesive energies of 22 transition metals missed by 0.4 eV per atom on average, and a compound carries its elements' errors in proportion.", "Our list of phases has no other structure of this formula, so none was compared.", "r²SCAN puts Eu's filled 4f levels too high, which narrows the gap of a compound of divalent Eu or closes it, and its volume can be 5% too small. It also binds trivalent Eu too weakly, by about 0.6 eV for each Eu atom beyond its usual error, in our test against measurement.", "Its gap is called direct or indirect in the zone of the magnetic cell, which is 4 times as large as the crystal's primitive cell and folds its bands.", "Beside the open 4f shell of trivalent Ce, Eu or Yb, the gap in r²SCAN usually opens at the 4f levels, and was 4 to 8 times too narrow in our tests on five oxides.", "The calculation leaves out spin–orbit coupling, which is strong on Ru, and can change or remove the moments, and with them the order and any gap.", "r²SCAN can choose the wrong magnetic order, or give one to a crystal that really has none."], "caution": "Some of these results are doubtful; see the notes after them.", "values": {"formation_energy_eV_per_atom": -1.957, "energy_above_hull_meV_per_atom": 0, "cohesive_energy_eV_per_atom": 5.22, "band_gap_eV": 0.34, "gap_is_direct": false, "least_direct_gap_eV": 0.36, "density_g_per_cm3": 6.32, "volume_Å3_per_atom": 12.31, "magnetic_order": "antiferromagnetic", "kind_of_order_is_decided_in_this_method": true, "net_moment_μB_per_formula_unit": 0.0, "dimensions_of_bonding": 3, "is_polar": false, "nearest_neighbours_Å": {"Ge–O": 1.89, "Ru–O": 1.94, "Eu–O": 2.36}, "neighbours": {"Eu": "6 O at 2.36 Å [EuO₆ octahedron, angles 86 to 95°]", "Ge": "6 O at 1.89 Å [GeO₆ octahedron, angles 82 to 94°]", "Ru": "6 O at 1.94 Å [RuO₆ octahedron, angles 80 to 94°]", "O": "1 Ge at 1.89 Å, 1 Ru at 1.94 Å (Ge–O–Ru 99°) and 1 Eu at 2.36 Å"}, "shortest_distances_of_other_pairs_Å": {"Ge–Ru": 2.92, "Eu–Ge": 3.85, "Eu–Ru": 3.85}, "lowest_mixture_of_other_formulas": [{"formula": "EuRuO4", "space_group": "Pbcn", "share_of_atoms": 0.667, "formation_energy_eV_per_atom": -2.014, "structure_is_by_analogy": true}, {"formula": "GeO2", "space_group": "P4_2/mnm", "share_of_atoms": 0.333, "formation_energy_eV_per_atom": -1.818, "structure_is_from": "the Materials Project"}], "energy_above_that_mixture_meV_per_atom": -8}, "structure": {"cell": {"a": 5.053, "c": 5.011}, "sites": [["Eu", "1a", 0, 0, 0], ["Ge", "1d", "1/3", "2/3", 0.5], ["Ru", "1f", "2/3", "1/3", 0.5], ["O", "6l", 0.0072, 0.3724, 0.7105]], "relaxed_in": "r²SCAN", "before_relaxation": {"source": "a calculated one, made by putting other elements into a structure from the Materials Project or the Crystallography Open Database and relaxing it with the learned potential PET-OMat", "space_group": "P312", "cell": {"a": 5.119, "c": 5.113}, "sites": [["Eu", "1a", 0, 0, 0], ["Ge", "1d", "1/3", "2/3", 0.5], ["Ru", "1f", "2/3", "1/3", 0.5], ["O", "6l", 0.005, 0.3726, 0.7086]]}}, "notes_on_the_results": {"notes": ["Through its 6 O, Eu shares corners with 6 Ge and 6 Ru. Through its 6 O, Ge shares edges with 3 Ru, and corners with 6 Eu. Through its 6 O, Ru shares edges with 3 Ge, and corners with 6 Eu.", "The formation energy is relative to distorted bcc Eu (antiferromagnetic in r²SCAN), diamond Ge, hcp Ru and O₂ molecules.", "Its Eu has a moment of about 6 μB, which marks it as trivalent, or nearly so. The real trivalent ion has no moment in its ground state, since its orbital moment, which is left out here, cancels its spin. r²SCAN also puts its one empty majority-spin 4f level at or just above the Fermi level, which closes any real gap or makes it far too narrow.", "In its magnetic order, a distortion strains the crystal by up to 0.4% and shifts atoms by up to 0.02 Å, which is averaged out in the structure that is given. Before that averaging, Eu has 6 O at 2.35 to 2.38 Å."]}, "run_times": {"relaxation_and_ground_state": ["r²SCAN single point, 5 runs (9 atoms, spin-polarised): from 24 s (6×6×6 k-mesh, light settings) to 47 s (192 k-points, light settings) on 4 vCPUs (AMD EPYC), summing to 2.8 min.", "r²SCAN single point, 2 runs (spin-polarised): 12 s (18 atoms, 108 k-points, light settings) and 78 s (9 atoms, 10×10×10 k-mesh) on 16 vCPUs (AMD EPYC).", "r²SCAN relaxation, 2 runs (9 atoms, spin-polarised, 5 steps): 1.7 min (8×8×8 k-mesh) and 2.5 min (10×10×10 k-mesh) on 16 vCPUs (AMD EPYC).", "r²SCAN single point, 12 runs (spin-polarised): from 10 s (18 atoms, 96 k-points, light settings) to 2.1 min (36 atoms, 128 k-points) on 16 vCPUs (AMD EPYC), summing to 7.5 min.", "r²SCAN relaxation, 6 runs (spin-polarised): from 17 s (18 atoms, 90 k-points, 6 steps) to 5.5 min (36 atoms, 48 k-points, 9 steps) on 16 vCPUs (AMD EPYC), summing to 9.4 min.", "r²SCAN single point with band energies, 2 runs (36 atoms, 128 k-points, spin-polarised): 2.6 min (bands at 45 k-points) and 2.8 min (bands at 184 k-points) on 16 vCPUs (AMD EPYC).", "Together these used 7.6 vCPU-hours."]}}